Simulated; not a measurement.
{"formula": "Cs5AuBi2", "space_group": "R-3m", "property": "refractive index and optical absorption", "method": {"name": "r²SCAN with spin–orbit coupling, by independent particles, with the shift that would give HSE06's gap without the coupling, and without excitons, local fields or phonons", "program": "dft", "known_error": "In our tests it missed 15 measured gaps of compounds of Tl, Pb or Bi by 0.4 eV on average, mostly too low, and eight refractive indices were 4% too high."}, "notes": ["Each transition is smeared by 0.1 eV, which limits how well an onset is placed.", "The remaining notes are on the crystal's structure and ground state.", "Without spin–orbit coupling, the gap in r²SCAN+rVV10 of a compound of Pb, Bi or Po can be far wider than the real one, as it is in PbTe and Bi₂Te₃.", "With spin–orbit coupling a gap in r²SCAN+rVV10 is usually too narrow, so it needn't be nearer the real one than the gap without."], "values": {"refractive_index_at_long_wavelengths": 2.82, "electronic_permittivity": 7.94, "refractive_index_at_589_nm": 3.4, "refractive_index_at_589_nm_by_polarisation": {"across c": 3.06, "along c": 3.99}, "birefringence_at_long_wavelengths": 0.532, "birefringence_at_589_nm": 0.926, "abbe_number": null, "onset_of_direct_absorption_at_1_per_μm_eV": 1.28, "onset_above_band_gap_eV": 0.42, "onset_of_direct_absorption_at_10_per_μm_eV": 1.64, "direct_absorption_at_589_nm_per_μm": 22, "efficiency_of_an_ideal_solar_cell_0.5_μm_thick_by_direct_absorption_percent": 19.5}, "structure": {"cell": {"a": 6.472, "c": 30.444}, "sites": [["Cs", "3a", 0, 0, 0], ["Cs", "6c", 0, 0, 0.1402], ["Cs", "6c", 0, 0, 0.2841], ["Au", "3b", 0, 0, 0.5], ["Bi", "6c", 0, 0, 0.4103]], "relaxed_in": "r²SCAN+rVV10", "starting_structure": "a calculated one from the Alexandria database"}, "ground_state": {"method": "r²SCAN+rVV10", "program": "dft", "energy_above_hull_meV_per_atom": 0, "magnetic_order": "none"}, "notes_on_the_results": {"notes": ["Every transition is moved up by 0.09 eV, which without the coupling would make the least direct gap 1.57 eV, as in HSE06. The coupling narrows r²SCAN's least direct gap by 0.38 eV, to 1.10 eV, which the shift makes 1.19 eV. It narrows r²SCAN's band gap by 0.20 eV, and the same change turns the 1.06 eV in HSE06 into 0.86 eV.", "The polarisations' onsets lie close together: their spread, from where one reaches 1 per μm to where all do, is 0.01 eV.", "Up to 8 eV, the mean ε₂, smoothed by 0.1 eV, has peaks of 12 at 2.7 eV and 5.2 at 4.7 eV.", "Light of 589 nm lies above the direct gap, so the index there is the real part of a complex one, which we haven't tested and which can change fast with the wavelength. The mean index doesn't rise from 656 nm to 486, where it is 3.42 and 3.27, so it has no Abbe number.", "Sunlight (AM1.5G) offers 52.2 mA/cm² above the band gap of 0.86 eV, of which a film 500 nm thick on a mirror, with no reflection at its front, absorbs 37.5 by direct transitions. With only the radiative loss of a perfect absorber with that gap, a film's efficiency would be 19.5%. With so indirect a gap a real film also absorbs with a phonon's help, as silicon does, and could be far more efficient.", "Without the coupling, by the same functional and shift, absorption would reach 1 per μm at 1.58 eV, which is 0.52 eV above its band gap of 1.06 eV; at 589 nm the absorption would be 25 per μm and the index 3.93; a film's efficiency would be 17.9%."]}, "run_times": {"this_property": ["r²SCAN single point, 2 runs (8 atoms): 7 s (36 k-points) and 13 s (108 k-points) on 4 vCPUs (Intel Xeon).", "r²SCAN single point with band energies, 2 runs (8 atoms, 36 k-points): 18 s (bands at 23 k-points) and 19 s (bands at 40 k-points) on 4 vCPUs (Intel Xeon).", "HSE06 single point with band energies (8 atoms, 49 k-points, bands at 3 k-points): 29 s on 16 vCPUs (Intel Xeon).", "r²SCAN+SOC single point with band energies (8 atoms, 36 k-points, with a search for the band edges over many further k-points): 17 s on 16 vCPUs (Intel Xeon).", "r²SCAN+SOC single point with independent-particle optics (8 atoms, 108 k-points, 2,916-point k-mesh for the optics, 216 bands): 4.7 min on 16 vCPUs (AMD EPYC).", "r²SCAN single point with independent-particle optics (8 atoms, 108 k-points, 2,916-point k-mesh for the optics, 108 bands): 79 s on 16 vCPUs (Intel Xeon).", "r²SCAN single point with independent-particle optics (8 atoms, 49 k-points, 108 bands, k·p interpolation between the k-points): 53 s on 4 vCPUs (Intel Xeon).", "Together these used 1.9 vCPU-hours."]}}